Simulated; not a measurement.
{"formula": "Ca5(AsO4)3F", "space_group": "P-1", "property": "electronic permittivity and Born charges", "method": {"name": "HSE06 perturbation theory, with the ions held, on the structure from r²SCAN", "program": "dft", "known_error": "In our tests of HSE06 on 19 crystals without moments, the electronic permittivity was typically 2% from the measured one, and at worst 35% too low."}, "notes": ["The indices and the reflectance, at normal incidence, hold well below the gap and above the vibrations, and the polarisability is by Clausius and Mossotti's relation. A single permittivity is a mean over directions, and the single index and the reflectance follow from the mean electronic permittivity. The principal indices are listed lowest first, and the birefringence is their spread.", "Tensors have x along a and y in the plane of a and b, and a Born tensor is that of the atom at its site's listed position, with a row for each direction of the field. An element's sites are numbered in the structure's order.", "The structure's stability wasn't tested in HSE06.", "The remaining notes are on the crystal's structure and ground state.", "The gap in r²SCAN is typically 20 to 30% too narrow, by our tests."], "structure": {"cell": {"a": 6.98, "b": 9.558, "c": 9.653, "alpha": 60.55, "beta": 88.09, "gamma": 89}, "sites": [["Ca", "2i", 0.0022, 0.311, 0.3455], ["Ca", "2i", 0.2328, 0.749, 0.2477], ["Ca", "2i", 0.2442, 0.0077, 0.7556], ["Ca", "2i", 0.2665, 0.228, 1.006], ["Ca", "2i", 0.4958, 0.3563, 0.3006], ["As", "2i", 0.2258, 0.6283, 0.9735], ["As", "2i", 0.2631, 0.3891, 0.6303], ["As", "2i", 0.2632, 0.9737, 0.3959], ["O", "2i", 0.0509, 0.7679, 0.8981], ["O", "2i", 0.0515, 0.903, 0.3746], ["O", "2i", 0.0981, 0.2774, 0.7727], ["O", "2i", 0.2188, 0.5186, 0.879], ["O", "2i", 0.2161, 0.5191, 0.1737], ["O", "2i", 0.2116, 0.5877, 0.5324], ["O", "2i", 0.2575, 0.1745, 0.3125], ["O", "2i", 0.2789, 0.3125, 0.5065], ["O", "2i", 0.2956, 0.8757, 0.595], ["O", "2i", 0.4271, 0.9248, 0.2954], ["O", "2i", 0.4364, 0.7278, 0.9141], ["O", "2i", 0.4625, 0.3695, 0.7343], ["F", "2i", 0.2556, 0.9821, 0.0063]], "relaxed_in": "r²SCAN", "starting_structure": "a measured one from the Crystallography Open Database"}, "values": {"electronic_permittivity": 2.86, "refractive_index": 1.69, "principal_refractive_indices": [1.681, 1.692, 1.697], "birefringence": 0.015, "reflectance_below_the_gap": 0.066, "electronic_polarisability_Å3_per_formula_unit": 25.6, "electronic_permittivity_tensor": [[2.83, 0.01, 0], [0.01, 2.86, 0], [0, 0, 2.88]], "born_charges_e": [{"site": "Ca1", "mean": 2.43, "tensor": [[2.51, -0.05, -0.11], [-0.11, 2.31, 0.11], [-0.04, -0.19, 2.46]]}, {"site": "Ca2", "mean": 2.47, "tensor": [[2.51, -0.06, 0.09], [0.11, 2.5, 0.06], [0.03, 0.19, 2.39]]}, {"site": "Ca3", "mean": 2.48, "tensor": [[2.47, 0.05, 0.11], [0.02, 2.6, -0.15], [-0.05, -0.09, 2.37]]}, {"site": "Ca4", "mean": 2.5, "tensor": [[2.48, 0.07, 0.05], [-0.01, 2.37, -0.03], [0.11, 0.05, 2.66]]}, {"site": "Ca5", "mean": 2.43, "tensor": [[2.47, -0.02, -0.14], [-0.06, 2.47, 0.16], [-0.08, -0.1, 2.34]]}, {"site": "As1", "mean": 3.21, "tensor": [[3.22, 0.01, 0], [0.03, 2.91, -0.05], [-0.03, 0.02, 3.51]]}, {"site": "As2", "mean": 3.24, "tensor": [[3.1, 0.11, -0.01], [0.07, 3.43, 0.14], [0, 0.24, 3.18]]}, {"site": "As3", "mean": 3.25, "tensor": [[3.19, 0.02, -0.1], [0.07, 3.4, -0.29], [-0.07, -0.2, 3.16]]}, {"site": "O1", "mean": -1.7, "tensor": [[-2.0, 0.35, -0.08], [0.29, -1.56, 0.24], [-0.02, 0.17, -1.53]]}, {"site": "O2", "mean": -1.73, "tensor": [[-2.18, -0.23, -0.15], [-0.24, -1.58, 0.06], [-0.12, 0.05, -1.45]]}, {"site": "O3", "mean": -1.71, "tensor": [[-1.98, -0.24, 0.28], [-0.21, -1.43, -0.03], [0.24, -0.06, -1.73]]}, {"site": "O4", "mean": -1.68, "tensor": [[-1.41, -0.05, -0.03], [0.03, -1.96, -0.28], [0.05, -0.21, -1.66]]}, {"site": "O5", "mean": -1.78, "tensor": [[-1.5, -0.04, 0.05], [-0.05, -1.41, 0.15], [0.01, 0.18, -2.44]]}, {"site": "O6", "mean": -1.71, "tensor": [[-1.38, 0.25, -0.06], [0.25, -2.09, 0.24], [-0.08, 0.25, -1.67]]}, {"site": "O7", "mean": -1.81, "tensor": [[-1.56, 0.02, 0.06], [0.04, -2.39, 0.36], [0, 0.36, -1.48]]}, {"site": "O8", "mean": -1.76, "tensor": [[-1.47, -0.01, 0.13], [0.01, -1.91, -0.54], [0.07, -0.51, -1.9]]}, {"site": "O9", "mean": -1.7, "tensor": [[-1.41, 0.03, -0.19], [0, -1.52, 0.04], [-0.1, 0.08, -2.16]]}, {"site": "O10", "mean": -1.68, "tensor": [[-1.98, 0.17, 0.35], [0.12, -1.69, -0.12], [0.29, -0.17, -1.37]]}, {"site": "O11", "mean": -1.72, "tensor": [[-2.19, -0.31, 0.07], [-0.3, -1.44, 0.06], [0.06, 0.02, -1.52]]}, {"site": "O12", "mean": -1.72, "tensor": [[-2.11, -0.04, -0.32], [-0.02, -1.52, -0.11], [-0.27, -0.13, -1.53]]}, {"site": "F", "mean": -1.3, "tensor": [[-0.78, -0.03, 0], [-0.04, -1.52, -0.03], [-0.01, 0.05, -1.62]]}]}, "measured": ["Measured on Ca5(AsO4)3F (svabite, P63/m): refractive index 1.698 (single crystal, at 589 nm, along c, natural mineral, Harstig, minor P and OH).", "Measured on Ca5(AsO4)3F (svabite, P63/m): refractive index 1.706 (single crystal, at 589 nm, in the basal plane, natural mineral, Harstig, minor P and OH)."], "ground_state": {"method": "r²SCAN", "program": "dft", "energy_above_hull_meV_per_atom": 0, "magnetic_order": "none"}, "run_times": {"this_property": ["HSE06 single point (42 atoms, 8 k-points): 35 s on 16 vCPUs (AMD EPYC).", "HSE06 DFPT permittivity and Born charges with their ground state (42 atoms, 8 k-points, further k-points of its own for the field's response): 3.8 min on 32 vCPUs (AMD EPYC).", "Together these used 2.2 vCPU-hours."]}}